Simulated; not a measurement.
{"formula": "K2PbBr4", "space_group": "Cmmm", "property": "refractive index and optical absorption", "method": {"name": "r²SCAN+rVV10 by independent particles, moved to HSE06's gap, without excitons, local fields, phonons or spin–orbit coupling", "program": "dft", "known_error": "In our tests on 54 crystals with direct gaps over 1.2 eV, it missed the refractive index measured below the gap by 3% on average, while Abbe numbers were about a quarter too high, and absorption near the edge was often only half the measured."}, "notes": ["If p, d or f levels of Pb form a band edge, spin–orbit coupling mixes them, which can brighten a weak or forbidden transition, though not one that parity forbids, and can shrink the spread between polarisations.", "The onsets share the error of HSE06's gap. In our tests on ten halides of Tl or Pb, HSE06 without spin–orbit coupling missed the measured gap by 0.3 eV on average, either way.", "If this is a halide perovskite, its gap with the coupling is far too narrow: in our tests by 0.5 eV with germanium, and in static cubic cells by 1.1 to 2.1 with tin and 1.5 with lead.", "Coordinates of k are in the reciprocal axes of the conventional cell.", "The remaining notes are on the crystal's structure and ground state.", "Without spin–orbit coupling, the gap in r²SCAN+rVV10 of a halide of Tl or Pb is typically about 10% too narrow.", "With spin–orbit coupling a gap in r²SCAN+rVV10 is usually too narrow, so it needn't be nearer the real one than the gap without."], "caution": "Some of these results are doubtful; see the notes after them.", "values": {"refractive_index_at_long_wavelengths": 1.8, "electronic_permittivity": 3.23, "refractive_index_at_589_nm": 1.85, "refractive_index_at_589_nm_by_polarisation": {"along a": 1.82, "along b": 1.85, "along c": 1.88}, "birefringence_at_long_wavelengths": 0.044, "birefringence_at_589_nm": 0.052, "abbe_number": 20, "onset_of_direct_absorption_at_1_per_μm_eV": 4.35, "onset_above_band_gap_eV": 0.26, "onset_of_direct_absorption_at_10_per_μm_eV": 4.99, "direct_absorption_at_589_nm_per_μm": 0, "efficiency_of_an_ideal_solar_cell_0.5_μm_thick_by_direct_absorption_percent": 0.0}, "structure": {"cell": {"a": 9.329, "b": 13.027, "c": 4.489}, "sites": [["K", "4e", 0.25, 0.25, 0], ["Pb", "2c", 0.5, 0, 0.5], ["Br", "4g", 0.2775, 0, 0], ["Br", "4j", 0, 0.2677, 0.5]], "relaxed_in": "r²SCAN+rVV10", "starting_structure": "a calculated one from the Alexandria database"}, "ground_state": {"method": "r²SCAN+rVV10", "program": "dft", "energy_above_hull_meV_per_atom": 29, "magnetic_order": "none"}, "notes_on_the_results": {"notes": ["Every transition is moved up by 0.49 eV, which makes the least direct gap 4.35 eV, as in HSE06. The band gap in HSE06 is 4.09 eV, and without phonons nothing is absorbed between the two.", "The transition across r²SCAN+rVV10's least direct gap, at the zone-boundary point k = (0.5, 0.5, 0), is weak: its Kane energy 2|p|²/m is 0.84 eV, as a mean over polarisations (2.1 along a, 0.47 along b and 0.00 along c). The first transition at that point whose mean Kane energy is 1 eV or more lies 0.76 eV higher.", "Some polarisation reaches 1 per μm at 4.35 eV, and at 4.93 eV all of them do, a spread of 0.58 eV. By axis, it is first reached at 4.35 eV along a, 4.37 eV along b and 4.93 eV along c.", "Up to 11 eV, the mean ε₂, smoothed by 0.1 eV, has peaks of 6.2 at 5.4 eV, 7.4 at 6.3 eV and 3.2 at 9.3 eV.", "Spin–orbit coupling, which is left out, narrows the least direct gap by 0.51 eV, and may move the onsets by as much.", "The remaining notes are on the crystal's structure and ground state.", "Another structure of this formula, one built by analogy with a form of K₂PbCl₄, in space group Pbam, lies 25 meV per atom below the crystal."]}, "run_times": {"this_property": ["HSE06 single point with band energies (7 atoms, 24 k-points, bands at 3 k-points): 7 s on 16 vCPUs (AMD EPYC).", "r²SCAN+rVV10 single point with independent-particle optics (7 atoms, 72 k-points, 36-point k-mesh for the optics, 77 bands, k·p interpolation between the k-points): 38 s on 4 vCPUs (Intel Xeon).", "r²SCAN+rVV10 single point with independent-particle optics (7 atoms, 72 k-points, 1 k-point for the optics, 22 empty bands): 17 s on 4 vCPUs (AMD EPYC).", "Together these used 5.5 vCPU-minutes."]}}